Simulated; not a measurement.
{"formula": "Zn4InAs3", "space_group": "R-3m", "property": "Seebeck coefficient against doping and temperature", "of": {"carriers": "holes"}, "method": {"name": "Boltzmann equation at a constant relaxation time, on HSE06's bands with spin–orbit coupling, as our own script fitted them to its levels and r²SCAN's", "program": "The DFT code and BoltzTraP2 26.3.1", "known_error": "In our tests on five undoped semimetals at 300 K, it had the wrong sign in two, and missed the measured coefficients by 8 to 79 μV/K, while it gave another, Fe₂VAl, a false gap of about 1 eV. In later tests with the DFT code on ScAs and WSi₂, whose bands overlap by over 1 eV, it had the right signs, and missed their small coefficients by up to 7 μV/K. Our only test on a doped crystal whose bands overlap by over 0.1 eV in r²SCAN was Cu₃SbSe₄, which is really a semiconductor, and there it missed measured coefficients by up to 370 μV/K. Our checks add no k-points between the lines that a note describes, so a value can occasionally be off by several times what they show, above all where many bands cross near an edge, as in a supercell."}, "notes": ["Each mass is that of one parabolic band with as many holes and the same conductivity or Seebeck coefficient. Those are of the holes alone, and count the undoped crystal's own among them.", "The values without an axis are for grains of all orientations side by side.", "While one sign of carrier conducts, the coefficient depends on how the relaxation time changes with energy, and not on its length. The second set of values has scattering in proportion to the density of states, which in doped crystals missed measurements by more, nearly always falling short, and sometimes had the wrong sign. Among undoped semimetals it had the measured sign in CoSi, NbP, NbAs, TaAs and ScAs, but on r²SCAN's bands not in Fe₂VAl.", "Doping only moves the Fermi level in the static crystal's bands, which is crude at 10²¹ per cm³. Phonon drag and polarons are left out, and whether the crystal can be so doped or so heated isn't calculated."], "caution": "Some of these results are doubtful; see the notes after them.", "values": {"net_doping_per_cm3": [1e+18, 1e+19, 1e+20, 1e+21], "seebeck_coefficient_microvolt_per_K": {"300 K": [-6, -6, -5, 4], "600 K": [-12, -12, -10, 8], "900 K": [-18, -17, -15, 11]}, "seebeck_coefficient_with_scattering_by_density_of_states_microvolt_per_K": {"300 K": [-2, -2, -1, 5], "600 K": [-4, -4, -3, 7], "900 K": [-5, -5, -4, 5]}, "seebeck_coefficient_by_axis_microvolt_per_K": {"a": {"300 K": [-8, -8, -7, 4], "600 K": [-17, -17, -15, 8], "900 K": [-25, -25, -22, 12]}, "c": {"300 K": [-4, -4, -3, 4], "600 K": [-8, -8, -6, 8], "900 K": [-11, -11, -9, 10]}}, "conductivity_over_relaxation_time_1e18_per_ohm_m_s": {"300 K": [98, 98, 96, 95], "600 K": [100, 100, 98, 96], "900 K": [100, 100, 100, 99]}, "conductivity_over_relaxation_time_by_axis_1e18_per_ohm_m_s": {"a": {"300 K": [69, 68, 67, 62], "600 K": [70, 70, 68, 64], "900 K": [72, 72, 71, 67]}, "c": {"300 K": [160, 160, 160, 160], "600 K": [160, 160, 160, 160], "900 K": [160, 160, 160, 160]}}, "undoped_seebeck_coefficient_microvolt_per_K": {"300 K": -6, "600 K": -12, "900 K": -18}, "undoped_seebeck_coefficient_with_scattering_by_density_of_states_microvolt_per_K": {"300 K": -2, "600 K": -4, "900 K": -5}, "undoped_seebeck_coefficient_by_axis_microvolt_per_K": {"a": {"300 K": -8, "600 K": -17, "900 K": -25}, "c": {"300 K": -4, "600 K": -8, "900 K": -11}}, "undoped_conductivity_over_relaxation_time_1e18_per_ohm_m_s": {"300 K": 98, "600 K": 100, "900 K": 100}, "undoped_conductivity_over_relaxation_time_by_axis_1e18_per_ohm_m_s": {"a": {"300 K": 69, "600 K": 70, "900 K": 72}, "c": {"300 K": 160, "600 K": 160, "900 K": 160}}, "undoped_carriers_of_each_sign_per_cm3": {"300 K": 4.9e+20, "600 K": 5.1e+20, "900 K": 5.3e+20}, "fermi_level_below_the_valence_band_top_eV": {"300 K": [0.51, 0.52, 0.54, 0.77], "600 K": [0.51, 0.52, 0.54, 0.77], "900 K": [0.52, 0.52, 0.54, 0.77]}, "conductivity_mass_in_electron_masses": {"300 K": [0.33, 0.33, 0.33, 0.37], "600 K": [0.33, 0.33, 0.33, 0.38], "900 K": [0.33, 0.33, 0.34, 0.39]}, "seebeck_mass_in_electron_masses": {"300 K": [0.49, 0.5, 0.51, 0.52], "600 K": [0.48, 0.48, 0.49, 0.52], "900 K": [0.48, 0.48, 0.48, 0.53]}, "highest_power_factor_over_relaxation_time_1e10_W_per_m_K2_s": {"300 K": 0.15, "600 K": 0.6, "900 K": 1.2}, "doping_at_that_power_factor_per_cm3": {"300 K": 1e+21, "600 K": 1e+21, "900 K": 1e+21}, "seebeck_coefficient_at_that_power_factor_microvolt_per_K": {"300 K": 4, "600 K": 8, "900 K": 11}, "overlap_of_these_bands_eV": 0.94}, "structure": {"cell": {"a": 4.139, "c": 34.349}, "sites": [["Zn", "6c", 0, 0, 0.1976], ["Zn", "6c", 0, 0, 0.4141], ["In", "3a", 0, 0, 0], ["As", "3b", 0, 0, 0.5], ["As", "6c", 0, 0, 0.2694]], "relaxed_in": "r²SCAN", "starting_structure": "a calculated one from the Open Quantum Materials Database"}, "ground_state": {"method": "r²SCAN", "program": "dft", "energy_above_hull_meV_per_atom": 93, "magnetic_order": "none"}, "notes_on_the_results": {"notes": ["The bands are r²SCAN's, corrected by a fit to HSE06's own levels at 37 k-points. Near the edges the fit misses a point that is left out of it by about 5 meV, on average.", "The bands have an overlap of 0.94 eV, against an overlap of 1.01 eV in r²SCAN with spin–orbit coupling. A narrow gap or an overlap can change much with the method, and these results with it. HSE06 was made self-consistent on a thin k-mesh, which can widen a narrow gap by about 0.05 eV.", "Within 0.3 eV of their top, the valence bands have maxima at a point near k = (0.03, 0.03, 1.5) (one valley). Here k is in the reciprocal axes of the conventional cell. Valleys with a barrier of under 15 meV between them count as one. Where two bands cross, the interpolation can make the crossing look like a valley.", "The sums count the calculated bands' states within 1.2 eV of the band edges, with BoltzTraP2's limit on the Fermi function's argument (fd._FD_XMAX) set to 60. For the second set, our script finds the mean squared velocity at each energy in bins of 0.005 meV, on up to eight randomly shifted k-meshes.", "BoltzTraP2 interpolated the bands from 3,666 k-points that symmetry leaves distinct, and misses further points in and around the overlap by about 1 meV. The crystal's lattice planes lie up to 11.4 Å apart, so each k-point near a band edge was put on a line of 16 across the zone, at right angles to those planes. As a check, the sums were repeated with lines of half as many, and with a Fourier series that is smoother from one line to the next, and on a coarser mesh of the interpolated bands, each time with other random shifts. That changes the given tables of Seebeck coefficients and conductivities by 1% or less, with a coefficient's size taken as at least 86 μV/K and at most 500.", "If the real crystal has a gap, even HSE06 may leave it too narrow or closed, since the structure was relaxed without one, which can move the bonds that set it.", "The undoped crystal's own electrons and holes change the coefficient by 10 μV/K or more up to 10²¹ per cm³ at 300 K, up to 10²¹ at 600 K and up to 10²¹ at 900 K, and the second set's often at heavier doping and lower temperature too. Those values, of which some even have their sign reversed, hang on the overlap, and on giving electrons and holes the same relaxation time.", "The undoped values hang on the overlap, and the coefficient above all on the assumption that electrons and holes have the same relaxation time.", "The highest power factor is sought among the dopings of 10¹⁷ to 10²¹ per cm³ that give the coefficient the carriers' own sign, and leave the Fermi level within 0.5 eV of the overlap. At 300, 600 and 900 K it is still rising at one of those limits. At 300, 600 and 900 K its coefficient is under 100 μV/K in size, so the carriers' own conduction of heat would leave a poor thermoelectric."]}, "run_times": {"this_property": ["r²SCAN+SOC single point with band energies, 11 runs (8 atoms, 392 k-points): from 15 s (bands at 5 k-points) to 54 s (bands at 119 k-points) on 16 vCPUs (Intel Xeon), summing to 6.1 min.", "Gaussian-process model of a hybrid's correction to the bands, 3 runs: 2 s each on 4 vCPUs (AMD EPYC), summing to 6 s.", "HSE06+SOC single point with band energies, 2 runs (8 atoms, 25 k-points, light settings): 2.5 min (bands at 14 k-points) and 2.8 min (bands at 18 k-points) on 16 vCPUs (Intel Xeon).", "r²SCAN+SOC single point with band energies, 22 runs (8 atoms, 392 k-points): from 23 s (bands at 133 k-points) to 1.8 min (bands at 132 k-points) on 16 vCPUs (Intel Xeon), summing to 16 min.", "BoltzTraP2, band interpolation and Boltzmann transport, 3 runs (8 atoms, 9 bands): from 2.8 min (2,618 irreducible k-points) to 5.2 min (3,666 irreducible k-points) on 16 vCPUs (AMD EPYC), summing to 12 min.", "BoltzTraP2, band interpolation and Boltzmann transport (8 atoms, 9 bands, 3,666 irreducible k-points): 2.4 min on 4 vCPUs (AMD EPYC).", "BoltzTraP2, band interpolation and search for valleys (8 atoms, 9 bands, 762 irreducible k-points): 31 s on 4 vCPUs (AMD EPYC).", "Together these used 11 vCPU-hours."]}}